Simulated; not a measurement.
{"formula": "Li6ZnBr8", "space_group": "Fm-3m", "property": "relaxed structure and formation energy", "method": {"name": "r²SCAN", "program": "dft", "known_error": "On oxides and halides in our tests, it missed measured formation enthalpies by 0.07 eV per atom and volumes by 1% on average. Its competing phases and elements may have used any of our builds. Put on one zero, their energies agreed within 0.13 meV per atom in nine of ten, but about one magnetic run in fifty ended in another state."}, "notes": ["A learned potential took the relaxation's first steps, and DFT finished it. No distortion of lower symmetry was looked for, except any that an order of spins or orbitals brings, so the crystal may be unstable against one.", "The hull is built from a list of measured and predicted phases of these elements, in the same method. Most of those were relaxed by a learned potential and then loosely by DFT, which in a few left the potential's cell as it was.", "A label such as Br1 counts that element's sites, in the structure's order.", "The formation energy is relative to bcc Li, hcp Zn and solid Br₂.", "Our list of phases has no other structure of this formula, so none was compared.", "The gap of a halide in r²SCAN is typically 25 to 35% too narrow, by our tests."], "values": {"formation_energy_eV_per_atom": -1.584, "energy_above_hull_meV_per_atom": 18, "cohesive_energy_eV_per_atom": 3.02, "band_gap_eV": 3.95, "gap_is_direct": true, "least_direct_gap_eV": 3.95, "density_g_per_cm3": 3.79, "volume_Å3_per_atom": 21.8, "magnetic_order": "none", "dimensions_of_bonding": 3, "is_polar": false, "nearest_neighbours_Å": {"Zn–Br": 2.63, "Li–Br": 2.73}, "neighbours": {"Li": "6 Br (2 at 2.73 and 4 at 2.74 Å) [LiBr₆ octahedron, angles 86 to 94°]", "Zn": "6 Br at 2.63 Å [ZnBr₆ octahedron]", "Br1": "6 Li at 2.73 Å", "Br2": "1 Zn at 2.63 Å and 4 Li at 2.74 Å"}, "shortest_distances_of_other_pairs_Å": {"Li–Li": 3.87, "Li–Zn": 3.87}, "lowest_mixture_of_other_formulas": [{"formula": "LiBr", "space_group": "P6_3mc", "share_of_atoms": 0.8, "formation_energy_eV_per_atom": -1.743, "structure_is_from": "the Materials Project"}, {"formula": "ZnBr2", "space_group": "I4_1/acd", "share_of_atoms": 0.2, "formation_energy_eV_per_atom": -1.044, "structure_is_from": "the Materials Project"}], "energy_above_that_mixture_meV_per_atom": 18}, "structure": {"cell": {"a": 10.936}, "sites": [["Li", "24d", 0, 0.25, 0.25], ["Zn", "4a", 0, 0, 0], ["Br", "8c", 0.25, 0.25, 0.25], ["Br", "24e", 0.2407, 0, 0]], "relaxed_in": "r²SCAN", "before_relaxation": {"source": "a calculated one from the Alexandria database", "space_group": "Fm-3m", "cell": {"a": 11.021}, "sites": [["Li", "24d", 0, 0.25, 0.25], ["Zn", "4a", 0, 0, 0], ["Br", "8c", 0.25, 0.25, 0.25], ["Br", "24e", 0.2407, 0, 0]]}}, "notes_on_the_results": {"notes": ["Through its 6 Br, Li shares edges with 8 Li and 2 Zn, and corners with 6 Li (Li–Br–Li 176 to 180°). Through its 6 Br, Zn shares edges with 12 Li.", "The LiBr in the mixture lies 7 meV per atom below its usual form, which is in space group Fm-3m (COD 9008664).", "The relaxed crystal is itself among the listed phases, one built by analogy.", "No moments survive from a start with parallel spins.", "The band gap is direct, at Γ."]}, "run_times": {"relaxation_and_ground_state": ["The learned potential PET-MAD, first guess at the structure, which DFT may not use (15 atoms): 11 s on 4 vCPUs (AMD EPYC).", "r²SCAN single point, 2 runs (15 atoms): 7 s (5×5×5 k-mesh) and 15 s (3×3×3 k-mesh, spin-polarised) on 4 vCPUs (Intel Xeon).", "r²SCAN relaxation (15 atoms, 3×3×3 k-mesh, 4 steps): 13 s on 4 vCPUs (Intel Xeon).", "r²SCAN single point with band energies, 2 runs (15 atoms, 3×3×3 k-mesh): 5 s (bands at 2 k-points) and 7 s (bands at 20 k-points) on 4 vCPUs (Intel Xeon).", "Together these used 3.9 vCPU-minutes."]}}